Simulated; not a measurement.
{"formula": "CaTe", "space_group": "Fm-3m", "property": "the thermal expansion, the Grüneisen parameter, and the volume and bulk modulus when warm", "method": {"name": "quasi-harmonic phonons, starting from the crystal as relaxed in r²SCAN+rVV10", "program": "The DFT code; the learned potential PET-OMAD; the learned potential PET-MAD; the learned potential PET-OMat", "settings": {"functional": "r2SCAN", "axes": false}, "run_in": "r²SCAN+rVV10", "by_quantity": ["bulk modulus: r²SCAN+rVV10, Reuss's bound at 300 K", "Grüneisen parameter, linear thermal expansion: r²SCAN+rVV10, quasi-harmonic to first order, at 300 K", "heat capacity: r²SCAN+rVV10, quasi-harmonic to first order, at constant pressure, with the electrons' part, if any, at 300 K", "mean linear thermal expansion: r²SCAN+rVV10, quasi-harmonic to first order"], "in_general": "Phonons at a few wavevectors are calculated with the crystal pulled and pushed, after relaxing it in the chosen functional. Grüneisen's relation gives the expansion, at the volume of 0 K. Further anharmonicity and magnetic disorder are left out. For 50 simple crystals at 300 K, PBEsol and r²SCAN were typically 5–10% off measurement, and one time in ten a quarter off (Adachi, 2009; Corruccini and Gniewek, 1961; others). The DFT code gives the forces and stresses. Our own scripts take the compliance and the phonons by finite differences, and sum over the modes. Learned potentials, on structures that they relaxed, usually guide the choice of wavevectors and swelling.", "caveats": ["Learned potentials only chose its wavevectors and screened its stability.", "Here the full approximation takes each frequency as a straight line in the strain. In our test on seven cubic crystals, a fifth to a third of its rise over the first-order value came from that simplification.", "This first-order formula was chosen here over the full quasi-harmonic one because it matched measured expansions better, and this crystal may have been among those compared."]}, "caution": "Some of these results are doubtful; see the notes after them.", "structure": {"cell": {"a": 6.348}, "sites": [["Ca", "4a", 0, 0, 0], ["Te", "4b", 0.5, 0.5, 0.5]], "relaxed_in": "r²SCAN+rVV10", "starting_structure": "a measured one from the Crystallography Open Database"}, "values": {"mean_linear_thermal_expansion_at_300_K_by_r²SCAN+rVV10_in_10⁻⁶/K": 14.4, "mean_linear_thermal_expansion_from_300_to_1000_K_by_r²SCAN+rVV10_in_10⁻⁶/K": 14.9, "mean_Grüneisen_parameter_at_300_K_by_r²SCAN+rVV10": 1.43, "thermal_pressure_coefficient_at_300_K_by_r²SCAN+rVV10_in_MPa/K": 1.78, "Reuss_bulk_modulus_at_300_K_by_r²SCAN+rVV10_in_GPa": "39.8 (and 41.7 at 0 K without vibrations)", "heat_capacity_at_constant_pressure_at_300_K_by_r²SCAN+rVV10_in_J/(K·mol_of_atoms)": 24.5, "volume_at_300_K_with_vibrations_by_r²SCAN+rVV10_in_Å³_per_atom": "32.43 (and 31.98 without them)", "mean_linear_thermal_expansion_at_300_K_in_the_full_quasi-harmonic_approximation_by_r²SCAN+rVV10_in_10⁻⁶/K": 15.5, "share_of_the_positive_part_of_the_expansion_at_300_K_that_modes_with_a_negative_Grüneisen_parameter_cancel_by_r²SCAN+rVV10_in_%": 1}, "notes_on_the_results": {"notes": ["Thermal expansion, quasi-harmonic to first order, in the DFT code with r²SCAN+rVV10. The phonons are frozen waves at 5 special wavevectors, in supercells of up to 8 atoms, with the crystal pulled and pushed by up to 0.8%. The wavevectors were chosen by the learned potentials PET-OMAD and PET-MAD, which give 17.7 and 13.9 × 10⁻⁶/K for the mean coefficient, on structures that the potentials relaxed and DFT didn't. In our tests such a set typically missed a denser one's mean coefficient by 1%, and one time in ten by 4%.", "At 300 K the mean linear coefficient is 14.4 × 10⁻⁶/K. The mean coefficient is 10.7 at 100 K, 13.7 at 200 K, 14.7 at 400 K, 14.8 at 500 K, 14.9 at 700 K and 15.0 at 1000 K, and averages 14.9 from 300 to 1000 K. By 1300 K its mean length has changed by over 1.7%, beyond which this first-order theory isn't trusted. At face value, and if the crystal stays solid, it gives 15.0 at 1300 K. The modes and the stiffness are kept as at 0 K, so a real crystal's coefficient usually rises further when hot.", "At 300 K the coefficient is the mean Grüneisen parameter, 1.43, times the heat capacity, 1.25 J/(K cm³), over three times the bulk modulus, 41.1 GPa by Reuss's bound, all at the volume that zero-point motion gives at 0 K. The first two multiply to the thermal pressure coefficient, by which the pressure rises at fixed volume: 1.78 MPa/K. The full quasi-harmonic approximation, which lets the crystal soften as it swells, gives 15.5 × 10⁻⁶/K, and in insulators tends to overshoot. Here the full approximation takes each frequency as a straight line in the strain. In our test on seven cubic crystals, a fifth to a third of its rise over the first-order value came from that simplification.", "The lower half of the modes, at 81 cm⁻¹ on average and with 87% of their kinetic energy on Te, have a Grüneisen parameter of 0.94, and add 4.8 × 10⁻⁶/K to the mean coefficient. For the upper half (171 cm⁻¹, 87% on Ca) those are 1.94 and 9.6. In our test, a finer set of wavevectors typically moved such a parameter by under 0.1, but by up to 0.4, and a frequency by up to 6%. Modes with a negative Grüneisen parameter cancel under 1% of what the rest adds.", "Zero-point motion changes the static crystal's volume by +0.46%, and warming to 300 K by a further +0.95%, which makes 32.43 Å³ per atom. That takes the bulk modulus from the static crystal's 41.7 GPa to 39.8. The heat capacity at 300 K is 24.1 J/(K·mol of atoms) at constant volume, and 24.5 at constant pressure.", "The calculated modes' frequencies follow, in cm⁻¹ at the volume of 0 K, with each one's Grüneisen parameter under an even pressure in brackets. At q = (1/4, 1/4, 1/4), which stands for 12.5% of the zone: 2 × 59 (1.82), 82 (1.16), 2 × 156 (2.11), 224 (1.08). At q = (1/2, 0, 0), which stands for 12.5% of the zone: 2 × 46 (−0.06), 103 (1.79), 2 × 165 (2.20), 182 (1.31). At q = (3/4, 1/4, 1/4), which stands for 37.5% of the zone: 74 (1.08), 89 (0.97), 95 (0.74), 157 (2.21), 161 (2.21), 191 (1.59). At q = (1/2, 1/2, 0), which stands for 25.0% of the zone: 66 (−0.09), 90 (1.91), 110 (1.39), 143 (2.09), 169 (2.23), 198 (1.24). At W, which stands for 12.5% of the zone: 2 × 75 (−0.13), 101 (1.52), 165 (1.72), 2 × 170 (2.29). Here q is in the reciprocal axes of the conventional cell.", "In DFT the crystal is stable at the wavevectors that were calculated, near the volume that zero-point motion gives it, and hasn't been tested elsewhere. It is stable throughout the zone in the learned potentials PET-OMAD, PET-MAD and PET-OMat, on structures that the potentials relaxed and DFT didn't. Left out are defects, melting and other changes of phase, and any anharmonicity beyond the modes' shift with strain."], "on_the_method": {"caveats": ["The wavevectors were chosen by the learned potentials PET-OMAD and PET-MAD, which give 17.7 and 13.9 × 10⁻⁶/K for the mean coefficient, on structures that the potentials relaxed and DFT didn't. In our tests such a set typically missed a denser one's mean coefficient by 1%, and one time in ten by 4%.", "For the upper half (171 cm⁻¹, 87% on Ca) those are 1.94 and 9.6. In our test, a finer set of wavevectors typically moved such a parameter by under 0.1, but by up to 0.4, and a frequency by up to 6%."]}}, "run_times": {"this_calculation": ["The learned potential PET-OMAD, relaxation, and quasi-harmonic phonons in supercells (2-atom unit cell): 35 s on 4 vCPUs (AMD EPYC).", "The learned potential PET-MAD, relaxation, and quasi-harmonic phonons in supercells (2-atom unit cell): 42 s on 4 vCPUs (AMD EPYC).", "The learned potential PET-OMat, relaxation, and quasi-harmonic phonons in supercells (2-atom unit cell): 34 s on 4 vCPUs (AMD EPYC).", "r²SCAN+rVV10 single point, 14 runs: from 3 s (2 atoms, 7×7×7 k-mesh) to 2.4 min (8 atoms, 96 k-points) on 4 vCPUs, summing to 14 min.", "r²SCAN+rVV10 single point, 4 runs (8 atoms): from 30 s to 34 s (both of those: 112 k-points) on 16 vCPUs (AMD EPYC), summing to 2.1 min.", "Together these used 97 vCPU-minutes."]}}